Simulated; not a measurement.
{"formula": "RhIrZn6", "space_group": "Pmm2", "property": "Bader charges", "method": {"name": "r²SCAN, with Bader's analysis of the density", "program": "our DFT code", "known_error": "In our tests on over 100 crystals, our DFT code's and VASP's mean charges of an element differed by 0.01 e in the median, and by about 0.3 e at most, in perchlorates, where our DFT code's match a calculation with all the electrons."}, "notes": ["Sites are numbered by element in the order of the structure's list, and are given only where an element's atoms differ by 0.05 e or more.", "A Bader charge is not an oxidation state: in a salt it's usually smaller, and in an alloy it also counts how the atoms share the space.", "Our own script averages the atoms' charges, and gives any maximum of the density on a bond between two like atoms of a non-metal or metalloid to those atoms.", "Electrons between the atoms, as in an electride, count as an atom's unless the density has a maximum there.", "The values leave out spin–orbit coupling."], "values": {"mean_charges_e": {"Rh": -0.76, "Ir": -1.12, "Zn": 0.31}, "charges_of_unlike_sites_e": {"Zn1": 0.34, "Zn2": 0.35, "Zn3": 0.29, "Zn4": 0.3}, "mean_basin_volumes_Å3": {"Rh": 17.7, "Ir": 20.0, "Zn": 11.8}}, "structure": {"cell": {"a": 4.271, "b": 5.272, "c": 4.821}, "sites": [["Rh", "1a", 0, 0, 0], ["Ir", "1d", 0.5, 0.5, 0.3338], ["Zn", "1b", 0, 0.5, 0.0263], ["Zn", "1c", 0.5, 0, 0.3099], ["Zn", "2g", 0, 0.2449, 0.5098], ["Zn", "2h", 0.5, 0.2548, 0.828]], "relaxed_in": "r²SCAN", "starting_structure": "a calculated one from the Open Quantum Materials Database"}, "ground_state": {"method": "r²SCAN", "program": "our DFT code", "energy_above_hull_meV_per_atom": 17, "magnetic_order": "none"}, "run_times": {"this_property": ["Our DFT code, r²SCAN single point with Bader charges (8 atoms, 784 k-points): 54 s on 4 vCPUs (AMD EPYC)."]}}